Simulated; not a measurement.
{"formula": "Pd6Cu2B", "space_group": "Fm-3m", "property": "relaxed structure and formation energy", "method": {"name": "r²SCAN", "program": "dft", "known_error": "On alloys and other crystals with few anions or none in our tests, it missed measured formation enthalpies by 0.05 eV per atom and volumes by 1.5% on average. Its competing phases and elements may have used any of our builds. Put on one zero, their energies agreed within 0.13 meV per atom in nine of ten, but about one magnetic run in fifty ended in another state."}, "notes": ["A learned potential took the relaxation's first steps, and DFT finished it. No distortion of lower symmetry was looked for, except any that an order of spins or orbitals brings, so the crystal may be unstable against one.", "The hull is built from a list of measured and predicted phases of these elements, in the same method. Most of those were relaxed by a learned potential and then loosely by DFT, which in a few left the potential's cell as it was.", "In our tests the cohesive energies of 22 transition metals missed by 0.4 eV per atom on average, and a compound carries its elements' errors in proportion.", "The states at the Fermi level are averaged over about 0.1 eV.", "The formation energy is relative to fcc Pd (ferromagnetic in r²SCAN, unlike the real metal; the moments lower that metal by about 10 meV per Pd atom), fcc Cu and α-rhombohedral B.", "Our list of phases has no other structure of this formula, so none was compared."], "values": {"formation_energy_eV_per_atom": -0.153, "energy_above_hull_meV_per_atom": 39, "cohesive_energy_eV_per_atom": 4.44, "band_gap_eV": 0.0, "states_at_fermi_level_per_eV_per_atom": 0.4, "unenhanced_sommerfeld_coefficient_mJ_per_K2_per_mol_of_atoms": 0.94, "density_g_per_cm3": 10.39, "volume_Å3_per_atom": 13.79, "magnetic_order": "none", "dimensions_of_bonding": 3, "is_polar": false, "nearest_neighbours_Å": {"Pd–B": 2.03, "Pd–Cu": 2.8}, "neighbours": {"Pd": "1 B at 2.03 Å, 8 Pd (4 at 2.73 and 4 at 2.87 Å) and 4 Cu at 2.80 Å", "Cu": "12 Pd at 2.80 Å [cuboctahedron]", "B": "6 Pd at 2.03 Å [BPd₆ octahedron]"}, "shortest_distances_of_other_pairs_Å": {"Cu–Cu": 3.96}, "lowest_mixture_of_other_formulas": [{"formula": "Pd4B", "space_group": "C2/c", "share_of_atoms": 0.556, "formation_energy_eV_per_atom": -0.246, "structure_is_from": "Alexandria"}, {"formula": "PdCu", "space_group": "Pm-3m", "share_of_atoms": 0.444, "formation_energy_eV_per_atom": -0.124, "structure_is_from": "the Materials Project"}], "energy_above_that_mixture_meV_per_atom": 39}, "structure": {"cell": {"a": 7.919}, "sites": [["Pd", "24e", 0.2562, 0, 0], ["Cu", "8c", 0.25, 0.25, 0.25], ["B", "4a", 0, 0, 0]], "relaxed_in": "r²SCAN", "before_relaxation": {"source": "a calculated one from the Alexandria database", "space_group": "Fm-3m", "cell": {"a": 8.008}, "sites": [["Pd", "24e", 0.2562, 0, 0], ["Cu", "8c", 0.25, 0.25, 0.25], ["B", "4a", 0, 0, 0]]}}, "notes_on_the_results": {"notes": ["No lower state came from starting with parallel or opposed spins."]}, "run_times": {"relaxation_and_ground_state": ["The learned potential PET-MAD, first guess at the structure, which DFT may not use (9 atoms): 11 s on 4 vCPUs (Intel Xeon).", "r²SCAN single point, 8 runs (9 atoms): from 8 s (432 k-points, light settings) to 21 s (9×9×9 k-mesh) on 4 vCPUs (Intel Xeon), summing to 1.8 min.", "r²SCAN single point, 2 runs (18 atoms, 216 k-points, spin-polarised, light settings): 8 to 14 s each on 16 vCPUs.", "r²SCAN relaxation (9 atoms, 7×7×7 k-mesh, 4 steps): 16 s on 4 vCPUs (Intel Xeon).", "r²SCAN single point with band energies (9 atoms, 7×7×7 k-mesh, bands at 72 k-points): 32 s on 4 vCPUs (Intel Xeon).", "Together these used 17 vCPU-minutes."]}}